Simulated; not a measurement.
{"title": "Diffusion of Co through IrO₂, by Ir vacancies", "series": ["Co in conducting borides, oxides and phosphides, on a metal's site", "Guests in IrO₂, on the Ir site"], "method": "Plane-wave PAW DFT in our DFT code, in a neutral periodic cell of the ideal crystal, of fixed size, at 0 K, with no zero-point energy or spin–orbit coupling. The learned potential PET-MAD-S 1.6 proposed starting structures, and gives none of the values. r²SCAN relaxed them with quicker settings: a 2×2×2 k-mesh, a smearing of 0.2 eV, coarser grids, larger cores for a host's late metals, and plane waves that fade out around 390 eV. r²SCAN's energies are single points at those structures, on a 5×5×5 mesh (interpolated from a coarser one) with that cutoff at 570 eV and a search for lower electronic and magnetic states, and are extrapolated from a smearing of 0.1 eV to none. PBEsol, RPBE and optB86b-vdW gave single points on the coarse mesh, with spin only where r²SCAN has moments and with those structures stretched to each one's own lattice, and take r²SCAN's correction for the mesh. HSE06 did likewise at r²SCAN's lattice, for r²SCAN's lowest form and highest saddle alone, though a hybrid on so coarse a mesh is unreliable in a conductor.", "search": "The potential found 19 forms and tried 123 paths between them. r²SCAN then made 17 relaxations, screened the saddles that could matter by single points, and made 8 climbing-image elastic bands, from bent starts. No saddle's vibrations were calculated. The search allows one vacancy, within 5.7 Å of the guest, and at most one host atom on a wrong site, so it leaves out clusters of vacancies. This is diffusion through the perfect lattice, while in a real film grain boundaries are often much faster.", "definitions": "The migration barrier is the highest saddle of the lowest path found on which the guest can travel without end, over the defect's lowest form. The pair has to travel as a whole, so the vacancy must also get round the guest, or leave it and come back. A binding energy is positive where the two attract. The activation energies are the highest saddle over the lone guest on its site, with and without the cost of making the vacancy, and hold at low temperature while few guests are paired. But where a vacancy costs less than the binding energy, most guests on these sites are paired in equilibrium, so the one with equilibrium vacancies counts from the pair, and equals the migration barrier. Clusters aren't allowed for. A guest that prefers another sort of site has to pay that difference too. A removed host atom goes to a reservoir at either of two limits. Each is where the host meets that pure element (face-centred cubic Ir; O₂ gas) or, if that comes first, where the other element's vacancies cost nothing. Each method has its own limits, which are named as in r²SCAN. These are outer bounds, which ignore antisites, the host's other compounds and any that the guest would form. A relaxation volume is by how much the defect would swell the crystal at a fixed shape (which the bulk modulus also assumes), and directions are on the conventional cell's three axes.", "known_errors": "Against measurements, the main method's activation energies with equilibrium vacancies, taken at a pure element's chemical potential or midway between the two and not at these records' narrower limits, were 51% off on average (2.25 eV, and at worst 101% too high, for Mo in MoSi₂) for 10 cases in TiC, ZrC, NbC, NiAl, MoSi₂, TiSi₂, CoSi₂ and TiN, and 9 were too high. That misses our mark for the values. The other functionals erred alike. The cell's size and the search's limits explain a part. The rest, which wasn't tested, is probably that real samples are off stoichiometry, and diffuse by clusters of defects or along boundaries. So diffusion in a real film may be many decades faster. The barrier wasn't checked apart from the other terms. In tests, a final mesh 1.6 times as dense moved 9 barriers by 0.01 eV on average (0.4% of their size, and 0.03 eV at most), and 21 vacancies' formation energies by 0.03 eV on average (1.4% of their size, and 0.13 eV at most). Cells of twice the size moved 14 barriers by 0.09 eV on average (3.0% of their size, and 0.39 eV at most), and 12 vacancies' formation energies by 0.07 eV on average (2.3% of their size, and 0.29 eV at most). VASP in our DFT code's place moved 7 barriers by 0.01 eV on average (0.3% of their size, and 0.02 eV at most), and 4 vacancies' formation energies by 0.01 eV on average (0.3% of their size, and 0.02 eV at most). The search can miss a lower path or form. Of 53 routes that a test searched again, twice as hard and with other potentials, 4 ended with a saddle or a resting form over 0.1 eV lower, and 2 with one that much higher, by up to 23% of the barrier. Binding energies are less sure in proportion. The denser mesh moved 7 of them by 0.03 eV on average (9% of their size, and 0.06 eV at most), and the larger cells moved 10 by 0.04 eV (10%, and 0.14 eV at most).", "doubts": ["Some of these results are doubtful; see the notes after them."], "host": {"name": "IrO₂", "structure": "rutile", "space_group": "P4_2/mnm (136)", "r²SCAN lattice constants, Å": [4.488, 4.488, 3.161], "r²SCAN bulk modulus, GPa": 305, "supercell": "144 sites, at least 12.69 Å from their images", "formation energy, eV per atom": {"r²SCAN": -0.95, "PBEsol": -0.88, "RPBE": -0.61, "optB86b-vdW": -0.95}, "r²SCAN mean Bader charges, e": {"Ir": 1.86, "O": -0.93}, "r²SCAN chemical potentials, in eV from the pure elements'": {"Ir-rich": {"Ir": 0.0, "O": -1.43}, "O-rich": {"Ir": -2.86, "O": 0.0}}}, "values": {"migration barrier, eV": {"r²SCAN": 4.3, "PBEsol": 4.18, "RPBE": 3.7, "optB86b-vdW": 4.06, "HSE06": 4.6}, "vacancy's formation energy, eV": {"against pure Ir": {"r²SCAN": 3.88, "PBEsol": 2.99, "RPBE": 2.2, "optB86b-vdW": 3.08}, "Ir-rich": {"r²SCAN": 3.88, "PBEsol": 2.99, "RPBE": 2.2, "optB86b-vdW": 3.08}, "O-rich": {"r²SCAN": 1.02, "PBEsol": 0.34, "RPBE": 0.38, "optB86b-vdW": 0.24}}, "activation energy with equilibrium vacancies, eV": {"Ir-rich": {"r²SCAN": 8.17, "PBEsol": 7.17, "RPBE": 5.89, "optB86b-vdW": 7.15}, "O-rich": {"r²SCAN": 5.31, "PBEsol": 4.51, "RPBE": 4.06, "optB86b-vdW": 4.31}}, "binding energy of the lowest pair, eV": {"r²SCAN": 0.02, "PBEsol": 0.0, "RPBE": 0.01, "optB86b-vdW": 0.0}, "activation energy at a fixed concentration of vacancies, eV": {"r²SCAN": 4.29, "PBEsol": 4.18, "RPBE": 3.69, "optB86b-vdW": 4.07}, "r²SCAN binding energy of a pair 5.71 Å apart, partly with the quicker settings, eV": 0.01, "the path's highest hop that moves the guest": {"in which": "the guest moves 2.24 Å", "its top over the lowest pair, eV": {"r²SCAN": 2.36, "PBEsol": 2.14, "RPBE": 1.92, "optB86b-vdW": 2.1}}, "directions": "That barrier is for travel along [1 -1 0] or any equivalent. A vacancy that goes further than 5.7 Å from the guest wasn't tried, and might open more directions at that barrier.", "migration barrier in all three dimensions (an upper bound), eV": {"r²SCAN": 4.49, "PBEsol": 4.18, "RPBE": 3.7, "optB86b-vdW": 4.06}, "agreement": "r²SCAN, PBEsol, RPBE and optB86b-vdW put the migration barrier from 3.70 to 4.30 eV, a spread of 14% of r²SCAN's value."}, "rates": {"about": "Each is log₁₀ of a rate in s⁻¹, as ν exp(−E/kT) with that functional's energy. ν is 5.6 THz, the frequency in a sine-shaped well of the limiting hop's r²SCAN height, length and mass. That leaves out the entropy and the number of equivalent hops, which can add two or more decades, and an error of 0.1 eV is 0.75 decades at 400 °C.", "one pair's passages over the highest saddle": {"100 °C": {"r²SCAN": -45.4, "PBEsol": -43.7, "RPBE": -37.2, "optB86b-vdW": -42.1}, "400 °C": {"r²SCAN": -19.5, "PBEsol": -18.5, "RPBE": -15.0, "optB86b-vdW": -17.7}, "800 °C": {"r²SCAN": -7.5, "PBEsol": -6.9, "RPBE": -4.6, "optB86b-vdW": -6.3}}}, "the lowest form, in r²SCAN": {"form": "The guest is on a site of Ir, 0.0 Å from its centre. Empty site: Ir (5.5 Å from the guest).", "guest's nearest atoms' distances, Å": {"O": [1.96, 1.97, 2.0, 2.0, 2.01, 2.01]}, "guest's Bader charge, e": 1.6, "guest's Bader volume, Å³": 8.1, "guest's moment, μB": 2.75, "relaxation volume, Å³": -5.5, "guest's moment in the other methods, μB": {"PBEsol": 0.0, "RPBE": 2.47, "optB86b-vdW": 0.0, "HSE06": 3.13}, "atoms around the guest (x y z from it, Å)": "O -1.39 -1.39 0.00; O 1.40 1.38 0.00; O -0.86 0.86 -1.59; O 0.87 -0.86 1.59; O 0.87 -0.86 -1.59; O -0.87 0.86 1.60; Ir 0.00 0.00 3.14; Ir 0.00 0.00 -3.14; O -1.38 3.09 0.03; O 1.38 -3.09 -0.01; O 3.09 -1.38 0.00; O -3.09 1.38 -0.01"}, "the highest saddle, in r²SCAN": {"on a hop in which": "an atom of Ir moves 1.84 Å", "that atom's nearest atoms' distances, Å": {"O": [1.77, 1.92, 1.98, 2.13]}, "guest's nearest atoms' distances, Å": {"O": [1.89, 1.94, 1.97, 2.01, 2.02, 2.08]}, "guest's Bader charge, e": 1.58, "guest's Bader volume, Å³": 8.0, "guest's moment, μB": 2.73, "relaxation volume, Å³": -1.6, "guest's moment in the other methods, μB": {"PBEsol": 0.34, "RPBE": 2.33, "optB86b-vdW": -0.05, "HSE06": 3.09}, "atoms around the guest (x y z from it, Å)": "O -1.39 -1.27 0.06; O 0.87 -0.76 -1.56; O 1.28 1.50 -0.03; O -0.88 0.95 -1.54; O 0.87 -0.75 1.66; O -0.78 1.05 1.62; Ir 0.75 2.52 1.50; Ir 0.01 0.13 -3.09; Ir 0.01 0.10 3.22; O 1.39 -2.96 0.06; O 3.12 -1.25 0.07; O -1.32 3.16 0.10; Ir -2.25 -2.11 -1.51; O -3.09 1.52 0.06; Ir 2.26 -2.11 -1.53; Ir -2.24 -2.12 1.64; Ir 2.24 -2.10 1.65"}, "path": {"about": "Energies here are r²SCAN's with the quicker settings, over form A, which is the lowest with the final ones. These hops can be repeated without end, and each round advances the guest by 3.17 Å along [1 -1 0] on average.", "forms": {"A": {"energy, eV": 0.0, "form": "The guest is on a site of Ir, 0.0 Å from its centre. Empty site: Ir (5.5 Å from the guest)."}, "B": {"energy, eV": 0.04, "form": "The guest is on a site of Ir, 0.0 Å from its centre. Empty site: Ir (4.5 Å from the guest)."}, "C": {"energy, eV": 2.35, "form": "The guest lies off the sites, 1.63 Å from the nearest. Empty sites: Ir (2.2 Å from the guest), Ir (2.2 Å from the guest)."}, "D": {"energy, eV": 4.0, "form": "The guest is on a site of Ir, 0.13 Å from its centre. Empty or shared sites: Ir (3.7 Å from the guest), Ir (4.6 Å from the guest). An atom of Ir (3.0 Å from the guest) lies off the sites, 1.81 Å from an atom of O."}, "E": {"energy, eV": 2.33, "form": "The guest is on a site of Ir, 0.03 Å from its centre. Empty or shared sites: Ir (3.5 Å from the guest), Ir (4.5 Å from the guest). An atom of Ir (3.7 Å from the guest) lies off the sites, 1.84 Å from an atom of O."}, "F": {"energy, eV": 0.21, "form": "The guest is on a site of Ir, 0.08 Å from its centre. Empty site: Ir (3.5 Å from the guest)."}}, "hops": [{"from": "B", "to": "C", "in which": "the guest moves 2.24 Å", "top, eV": 2.44}, {"from": "C", "to": "B", "in which": "the guest moves 2.24 Å", "top, eV": 2.44}, {"from": "B", "to": "D", "in which": "an atom of Ir moves 1.84 Å", "top, eV": 4.3}, {"from": "D", "to": "E", "in which": "an atom of Ir moves 1.72 Å", "top, eV": 4.25}, {"from": "E", "to": "F", "in which": "an atom of Ir moves 1.25 Å", "top, eV": 3.18}, {"from": "F", "to": "E", "in which": "an atom of Ir moves 1.25 Å", "top, eV": 3.18}, {"from": "E", "to": "D", "in which": "an atom of Ir moves 1.72 Å", "top, eV": 4.25}, {"from": "D", "to": "B", "in which": "an atom of Ir moves 1.84 Å", "top, eV": 4.3}]}, "notes_on_the_results": {"doubts": ["The search stopped with hops still untried that might give a lower path."]}, "run_times": ["r²SCAN relaxation of the perfect supercell, in our DFT code (144 atoms): 59 s on 16 vCPUs (AMD EPYC).", "r²SCAN single points at the full cutoff, on the fine mesh with a search for lower electronic states, and on the coarse mesh, in our DFT code, 11 runs (143 to 144 atoms): 539 to 8,132 s each on 32 vCPUs (AMD EPYC, AMD EPYC 9755, Intel Xeon).", "single points in PBEsol, RPBE, optB86b-vdW, in our DFT code, 2 runs (143 to 144 atoms): 159 to 240 s each on 8 vCPUs (AMD EPYC).", "relaxations of a reference crystal or molecule in each functional, in our DFT code, 8 runs (1 to 6 atoms): 8 to 46 s each on 8 vCPUs (AMD EPYC).", "a search for forms and paths with the learned potential PET-MAD-S 1.6, which only proposes structures (143 atoms): 2,388 s on 8 vCPUs (Intel Xeon).", "a stretch of the search for the lowest path, which is many r²SCAN relaxations and elastic bands, in our DFT code, 10 runs (143 atoms): 2 to 5,888 s each on 16 vCPUs (AMD EPYC, Intel Xeon, Intel Xeon Platinum 8488C).", "single points in PBEsol, RPBE, optB86b-vdW, in our DFT code (143 atoms): 298 s on one H100.", "single points in HSE06, in our DFT code (143 atoms): 1,796 s on one H100.", "a search for single sites' forms with the learned potential PET-MAD-S 1.6, which only proposes structures, 2 runs (143 to 144 atoms): 115 to 1,328 s each on 4 vCPUs (AMD EPYC, Intel Xeon).", "r²SCAN relaxations of one site, in our DFT code, 2 runs (143 to 144 atoms): 71 to 514 s each on 8 vCPUs (AMD EPYC).", "single points in PBEsol, RPBE, optB86b-vdW, in our DFT code (144 atoms): 1,830 s on 16 vCPUs (AMD EPYC)."]}